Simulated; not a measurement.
{"fragment": "cyclo[C(CHCH)CCCHCH]", "formula": "C7H4", "face": "Ru(10-15)", "about": "Part of a network of reactions for the thermal atomic layer deposition of Ru on itself. The slab was cut from the crystal at rev-vdW-DF2's lattice (a = 2.711, c = 4.276 Å), and is 7.2 Å thick, with its lowest 50% of atoms held. It has narrow (0001) terraces, between steps of both close-packed sorts. In rev-vdW-DF2's tests of this slab with Cl, CO and an adatom, a finer k-mesh than the energies' moved an energy of adsorption by up to 0.01 eV (0.6%), a wider cell (where the site was the same) by 0.01 eV (0.6%), and more held layers by 0.13 eV (7.0%), where the percentages are of those energies' mean size.", "method": "Plane-wave PAW DFT. rev-vdW-DF2 made the structures and vibrations, from starts that learned potentials proposed, and r²SCAN+rVV10, optB88-vdW and RPBE are single points on those structures. optB88-vdW is close kin to rev-vdW-DF2, so their agreement shows little, and RPBE has no dispersion, so it binds large fragments too weakly. A star marks what is adsorbed. Each fragment is alone in its cell on a clean face, where a film that grows is crowded and rough. Energies are electronic, with no zero-point energy unless they say so. The slab is Ru80, with its lowest 40 atoms held, in a cell of 1.35 nm² by 22.5 Å, with a dipole correction. Its k-mesh is 2×2 shifted for structures and 3×3 for energies, which are extrapolated from a Gaussian smearing of 0.2 eV. Each energy had a search for lower electronic states. rev-vdW-DF2's also tested for a magnet, and the other methods have spin only where it found one. Free molecules and solids were relaxed in rev-vdW-DF2 too, in cells and meshes of their own, and each method has one cutoff for them and the slab. Atoms count as bonded within 1.22 times the sum of their covalent radii plus 0.1 Å, and hollows of different stacking aren't told apart. Wavenumbers are with the slab held still, so by the reduced mass the stretch of a bond to one of its atoms is too low, by up to about half where that atom is much the lighter.", "search": "The learned potential PET-MAD relaxed 112 starts, which were made by docking it at random sites. It then tried 96 changes to the lowest. Another learned potential relaxed 144 more starts. DFT relaxed 5 of the proposed structures.", "known_errors": ["Against 9 binding energies of H, O and small molecules on Ru, Rh and Ir, derived from measurements, the mean absolute error was 0.33 eV (29% of the mean size) in rev-vdW-DF2, 0.49 (43%) in r²SCAN+rVV10, 0.33 (29%) in optB88-vdW and 0.29 (25%) in RPBE. In rev-vdW-DF2, all of them were too strong. RPBE's error is mostly that of NH₃ and two alkanes, which it binds too weakly or not at all. In rev-vdW-DF2, 7 differences between them of over 0.2 eV (0.61 on average) were 25% off, and 100% had the right sign. So rev-vdW-DF2 missed our pass mark (0.2 eV and 25%, with differences under 50% off and 85% right in sign). Trends between faces are barely tested. No measured case had a halogen, a precursor or a large ligand, or was on Mo or a compound.", "A random 75 early fragments were searched again, about three times as hard and from another seed. In rev-vdW-DF2 that found a state over 0.1 eV lower (3% of a mean formation energy) in 6 of them, by at most 0.8 eV. The larger ones among them had had about 50 to 65 starts on PET-MAD, where later ones have 112."], "first_starts_that_became_something_else_on_PET-MAD": {"cyclo[C(CHCH)CCCCH]* + H*": 1, "cyclo[C(CCH)CCCHCH]* + H*": 1, "cyclo[C(CH)CCCHCH]* + CH*": 1, "cyclo[C(CHCH)CCCHC]* + H*": 1, "others": 2}, "formation_energy_eV": {"reaction": "7 CH4(g) → cyclo[C(CHCH)CCCHCH]* + 12 H2(g)", "rev-vdW-DF2": 6.16, "r²SCAN+rVV10": 6.91, "optB88-vdW": 6.46, "RPBE": 9.0, "range": "2.84 eV, 40% of their mean size (0.75 eV without RPBE)", "signs": "agree"}, "in_rev-vdW-DF2": {"bonded": "C to 3 Ru; C to 1 Ru (×3); C to 2 Ru (×2)", "bonds_to_the_slab_Å": {"C1–Ru(s)": [2.08, 2.17, 2.42], "C3–Ru(s)": [2.21], "C5–Ru(s)": [2.48], "C6–Ru(s)": [2.08, 2.18], "C7–Ru(s)": [2.02, 2.19], "C10–Ru(s)": [2.19]}, "own_bonds_Å": {"C1–C3": 1.44, "C3–C5": 1.46, "C5–C6": 1.48, "C6–C7": 1.48, "C7–C8": 1.44, "C5–C10": 1.45, "C8–C10": 1.45}, "bader_charge_e": -1.22, "bader_charges_e": {"C1": -0.37, "C3": -0.09, "C5": -0.06, "C6": -0.32, "C7": -0.3, "C8": -0.12, "C10": -0.13}, "work_function_eV": {"clean": 4.87, "with_it": 4.58}, "d_band_centre_of_the_bonded_atoms_when_clean_eV": -1.44, "largest_move_of_a_slab_atom_Å": 0.07, "wavenumbers_cm-1": "143 230 244 250 314 328 364 433 487 517 572 583 677 709 746 780 824 834 907 973 1014 1040 1110 1137 1152 1204 1267 1301 1354 2613 3021 3039 3066", "poses_and_their_eV_above_it_on_the_structures_mesh": [["C to 3 Ru; C to 1 Ru (×3); C to 2 Ru (×2)", 0.0], ["C to 2 Ru (×3); C to 1 Ru (×3)", 0.16], ["C to 2 Ru (×2); C to 1 Ru (×4); C to 3 Ru", 0.19], ["C to 2 Ru (×3); C to 1 Ru (×4)", 0.21], ["C to 2 Ru; C to 1 Ru (×3); C to 3 Ru (×2)", 0.58]], "structure_Å": "C1 0.00 0.00 1.25; H2 -0.27 -0.92 1.85; C3 1.41 0.31 1.34; H4 2.11 -0.39 1.80; C5 1.91 1.66 1.07; C6 3.23 2.09 0.56; C7 3.22 3.56 0.57; C8 1.94 4.02 1.03; H9 1.72 5.02 1.39; C10 1.13 2.85 1.33; H11 0.29 2.86 2.04; Ru(s) 0.85 -0.18 -0.74; Ru(s) -1.41 0.93 0.04; Ru(s) -1.14 -1.75 0.01; Ru(s) 0.48 2.58 -0.75; Ru(s) 2.90 1.43 -1.50; Ru(s) 5.15 1.67 -0.12; Ru(s) 2.61 4.16 -1.45; Ru(s) 4.93 4.39 -0.15"}, "run_times": ["a search for a fragment's poses with the learned potential PET-MAD (91 atoms): 721 s on 16 vCPUs (AMD EPYC).", "relaxations with a learned potential, and not DFT (91 atoms): 25 s on one shared H100.", "rev-vdW-DF2 relaxation of a slab, 6 runs (80 to 91 atoms): 45 to 274 s each on 16 vCPUs (AMD EPYC, Intel Xeon).", "rev-vdW-DF2 single point on a slab, with a search for lower electronic states, 3 runs (80 to 91 atoms): 29 to 1,235 s each on 16 vCPUs (AMD EPYC, Intel Xeon).", "r²SCAN+rVV10 single point on a slab, with a search for lower electronic states, 2 runs (80 to 91 atoms): 156 to 590 s each on 16 vCPUs (AMD EPYC, Intel Xeon).", "optB88-vdW single point on a slab, with a search for lower electronic states, 2 runs (80 to 91 atoms): 54 to 59 s each on 16 vCPUs (AMD EPYC).", "RPBE single point on a slab, with a search for lower electronic states, 2 runs (80 to 91 atoms): 37 to 48 s each on 16 vCPUs (AMD EPYC).", "rev-vdW-DF2 force constants of an adsorbate by finite differences in the DFT code, 2 runs (91 atoms): 1,654 to 2,419 s each on 16 vCPUs (Intel Xeon)."]}